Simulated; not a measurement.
{"fragment": "N", "formula": "N", "covered_by": "Me-amd*, 5 in the cell, or 3.1 a nm²", "abbreviations": {"Me-amd": "N,N'-dimethylacetamidinate, C4H9N2"}, "face": "Ru(0001)", "about": "Part of a network of reactions for the thermal atomic layer deposition of Ru on itself. The slab was cut from the crystal at rev-vdW-DF2's lattice (a = 2.711, c = 4.276 Å), and is 6.4 Å thick, with its lowest 50% of atoms held. In rev-vdW-DF2's tests of this slab with Cl, CO and an adatom, a finer k-mesh than the energies' moved an energy of adsorption by up to 0.01 eV (0.5%), a wider cell (where the site was the same) by 0.01 eV (0.6%), and more held layers by 0.07 eV (3.3%), where the percentages are of those energies' mean size.", "method": "Plane-wave PAW DFT in our DFT code. rev-vdW-DF2 made the structures and vibrations, from starts that learned potentials proposed, and r²SCAN+rVV10, optB88-vdW and RPBE are single points on those structures. optB88-vdW is close kin to rev-vdW-DF2, so their agreement shows little. RPBE has no dispersion, so it binds large fragments too weakly, to the slab and to each other. A star marks what is adsorbed. Energies are electronic, with no zero-point energy unless they say so. PET-MAD ran with D3 dispersion. The slab is Ru100, with its lowest 50 atoms held, in a cell of 1.59 nm² by 25 Å, with a dipole correction. Its k-mesh is 2×2 shifted for structures and 3×3 shifted for energies, which are extrapolated from a Gaussian smearing of 0.2 eV. Each energy had a search for lower electronic states. rev-vdW-DF2's also tested for a magnet, and the other methods have spin only where it found one. In a bond or a structure the slab's atoms are marked (s) and the layer's (l), and z is from the slab's highest atom under the layer alone. Atoms count as bonded within 1.22 times the sum of their covalent radii plus 0.1 Å, and hollows of different stacking aren't told apart. Wavenumbers are with the slab held still, so by the reduced mass the stretch of a bond to one of its atoms is too low, by up to about half where that atom is much the lighter. The layer is held still too, so the stretch of a heavy atom's bond to one of its light atoms can be several times too low. The layer's copies are spectators, and whatever the equation names is added to them. Every structure has that same count, which stay whole on the slab but are arranged anew, and its energy is taken against the layer alone, as its own search arranged it, which needn't be the lowest way. What is added can squeeze the spectators into the rest of a small cell, which can cost more than on a wide face at this coverage. Only a metal atom that is added, bare or in a complex, may bond to spectators, and not if one of its ligands is their like. Any other bond to one counts as another species, and so as another step. Whether such a layer would form, or last at a process's temperature, isn't tested here.", "the_layer_alone_in_rev-vdW-DF2": {"copies_by_their_bonds": {"N to 1 Ru (×2)": 3, "N to 1 Ru; N to 2 Ru": 2}}, "known_errors": ["Against 9 binding energies of H, O and small molecules on Ru, Rh and Ir, derived from measurements, the mean absolute error was 0.33 eV (29% of the mean size) in rev-vdW-DF2, 0.49 (43%) in r²SCAN+rVV10, 0.33 (29%) in optB88-vdW and 0.29 (25%) in RPBE. In rev-vdW-DF2, all of them were too strong. RPBE's error is mostly that of NH₃ and two alkanes, which it binds too weakly or not at all. In rev-vdW-DF2, 7 differences between them of over 0.2 eV (0.61 on average) were 25% off, and 100% had the right sign. So rev-vdW-DF2 missed our pass mark (0.2 eV and 25%, with differences under 50% off and 85% right in sign). Trends between faces are barely tested. No measured case had a halogen, a precursor or a large ligand, or was on Mo or a compound.", "That check is of clean faces. Among spectators only two values were checked, water's binding among O on Ru and CO's barrier to burning among O on Rh (with 0.44 of a layer, against the measured 0.5), and the mean absolute error was 0.18 eV (20% of the mean size) in rev-vdW-DF2, 0.33 (37%) in r²SCAN+rVV10, 0.18 (21%) in optB88-vdW and 0.27 (30%) in RPBE. These are too few for a pass.", "A lower arrangement may exist. A fragment that is no step's reactant has seldom had such a start.", "Of 161 random states and tops on covered faces, a search twice as long from another seed found one lower by over 0.1 eV for 29 (18%), by 1.12 eV at most, and only a higher one for 25. It found one for 1 of the 2 that had none.", "In 14 random cases with no spin in the narrower cells, VASP's r²SCAN+rVV10 gave the saddles' heights over their two ends within 0.008 eV of this program's on average (1.0% of their mean size), and 0.04 eV at worst."], "search": "The learned potential PET-MAD relaxed 73 starts, and then 32 changes to the lowest. Some were set aside, as a spectator broke up (17 starts); it bonded to a spectator (3 starts). Another learned potential relaxed the lowest again. DFT relaxed 4 of the proposed structures.", "reaction": "NH3(g) → N* + 1.5 H2(g)", "its_energy_eV": {"covered": {"rev-vdW-DF2": -0.26, "r²SCAN+rVV10": -0.26, "optB88-vdW": -0.28, "RPBE": 0.26, "range": "0.54 eV, 204% of their mean size (0.02 eV without RPBE)", "signs": "differ, but only by RPBE's"}, "clean": {"rev-vdW-DF2": -0.37, "r²SCAN+rVV10": -0.38, "optB88-vdW": -0.38, "RPBE": 0.05}}, "rise_from_the_clean_face_eV": {"rev-vdW-DF2": 0.11, "r²SCAN+rVV10": 0.11, "optB88-vdW": 0.09, "RPBE": 0.21, "range": "0.12 eV, 92% of their mean size (0.02 eV without RPBE)", "signs": "agree"}, "in_rev-vdW-DF2": {"bonded": "N to 3 Ru", "bonded_on_the_clean_face": "N to 3 Ru", "bonds_to_the_slab_Å": {"N1–Ru(s)": [1.91, 1.92, 1.96]}, "bader_charge_e": -0.91, "work_function_eV": {"the_layer_alone": 2.63, "with_it": 2.65}, "wavenumbers_cm-1": "478 488 550", "to_the_nearest_spectators_Å": ["N1–C(l) 3.04", "N1–N(l) 3.09", "N1–H(l) 3.40"], "structure_Å": "N1 0.00 0.00 0.99; Ru(s) -1.49 -0.84 0.02; Ru(s) 1.37 -0.84 -0.05; Ru(s) -0.06 1.61 -0.05; C(l) -2.56 0.21 2.60; N(l) 2.39 1.62 2.07; H(l) 1.32 -2.48 2.91"}, "notes": ["Some of the clean face's values are from a cell of another width."], "run_times": ["a search for a fragment's layers with the learned potential PET-MAD (220 atoms): 5,787 s on 16 vCPUs (AMD EPYC).", "anneals by molecular dynamics, and relaxations with a learned potential, and not DFT (175 atoms): 136 s on one shared H100.", "relaxations with a learned potential, and not DFT, 2 runs (175 to 176 atoms): 2 to 3 s each on one shared H100.", "rev-vdW-DF2 relaxation of a slab in our DFT code, 8 runs (175 to 176 atoms): 212 to 790 s each on 16 vCPUs (AMD EPYC, Intel Xeon).", "rev-vdW-DF2 single point on a slab in our DFT code, with a search for lower electronic states, 3 runs (175 to 176 atoms): 58 to 2,059 s each on 16 vCPUs (AMD EPYC, Intel Xeon).", "a search for a fragment's poses with the learned potential PET-MAD (101 atoms): 87 s on 16 vCPUs (Intel Xeon).", "a search for a fragment's poses among spectators with the learned potential PET-MAD (176 atoms): 745 s on 16 vCPUs (AMD EPYC).", "r²SCAN+rVV10 single point on a slab in our DFT code, with a search for lower electronic states, 2 runs (175 to 176 atoms): 311 to 361 s each on 16 vCPUs (AMD EPYC).", "optB88-vdW single point on a slab in our DFT code, with a search for lower electronic states, 2 runs (175 to 176 atoms): 117 to 128 s each on 16 vCPUs (AMD EPYC).", "RPBE single point on a slab in our DFT code, with a search for lower electronic states, 2 runs (175 to 176 atoms): 86 to 127 s each on 16 vCPUs (AMD EPYC).", "rev-vdW-DF2 force constants of an adsorbate by finite differences in our DFT code (176 atoms): 487 s on 16 vCPUs (Intel Xeon)."]}